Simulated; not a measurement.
{"material": "amorphous SiO₂/largely crystalline HfO₂ with an oxide layer of 75% La and 25% Ga", "family": "dipole layers between amorphous silica and largely crystalline hafnia", "design": {"dopant": "La", "codopant": "Ga", "share": 25}, "added_cations_1e14_per_cm2": {"Ga": 1.81, "La": 5.44}, "method": "Learned potentials made this structure. NEP89 quenched the two films, and PET-MAD relaxed them, and then, with every mass set to 25 u, melted the middle of the stack at 5000 K, held it at 3200 K for 4.5 ps, cooled it to 1400 K in 9 ps and then to 100 K, and relaxed it. r²SCAN at 500 eV (PAW, Γ point, dipole correction) then relaxed it for up to 12 steps, towards 0.12 eV/Å. Atoms tagged 0 stayed where the potentials put them, and those tagged 2 moved as one body. The undoped stacks' and crystalline oxides' values were calculated beforehand in the DFT code, with the same PAW files. A threshold shift is the vacuum step of a blank, which is the same stack with a layer of HfO₂, less this stack's.", "check_against_measurements": "This method missed its check: for six elements, differences between mean shifts were 0.32 V off, where 0.25 was allowed and predicting no change gives 0.44. That supports a large change's direction, and not its size. The other quantities are unchecked. No measured shift was compared for Ga.", "limits": "There is no silicon channel, gate metal or fixed charge, and the layer was put at the interface by hand. The potentials have no explicit long-range electrostatics. PET-MAD's energies favour large dipoles more than r²SCAN's do, so it probably exaggerates differences between layers. The slab's free faces can set its gap. The melt's height is fixed by an assumed volume for each oxide, which the added thickness mostly repeats.", "note": "This is one small glass. Its step scatters from glass to glass by 0.6 to 1.2 V, depending on the layer, so only the mean of many is a prediction. A state's shares are as the DFT code divides it among the atoms, and another division would give other shares.", "zero_of_the_shifts": "The blank only adds HfO₂ to HfO₂, which should shift nothing, yet its vacuum step lies 0.26 ± 0.05 V from that of the stack with no layer, for an unknown cause. So the zero of these shifts is unsure by about that much, and those from the blank were mostly more negative than the measured ones.", "threshold_shift_of_all_cells_V": {"mean": -0.557, "standard_error": 0.062, "cells": 128, "mean_from_the_stack_with_no_layer": -0.292}, "r2SCAN": {"vacuum_step_hafnia_less_silica_eV": -1.42, "slab_gap_eV": 4.031, "highest_filled_state_shares": {"Si": 0.03, "O": 0.92, "Hf": 0.0, "La": 0.05, "Ga": 0.0}, "lowest_empty_state_shares": {"Si": 0.01, "O": 0.52, "Hf": 0.31, "La": 0.16, "Ga": 0.01}, "threshold_shift_V": -0.12, "largest_force_left_eV_per_angstrom": 0.084, "dopants": {"Ga": {"effective_coordination_number": 4.15, "oxygen_bond_angstrom": 1.869, "share_of_its_oxygens_on_Si": 0.33, "share_of_its_oxygens_on_Hf": 0.67}, "La": {"effective_coordination_number": 5.78, "oxygen_bond_angstrom": 2.44, "share_of_its_oxygens_on_Si": 0.41, "share_of_its_oxygens_on_Hf": 0.74}}, "Si_O_Si_bridges": 40, "oxygens_on_one_Si": 16, "O_O_bonds": 0}, "structure_from_the_learned_potentials": {"cell_angstrom": [10.5, 10.5, 30.0], "elements": "Si O Si O O O O Si Si Si O Si Si O O O O O Si O O O Si Si O O Si O O Si Si O Si O O O O O Si O O Si O O O O O Si Si O O O O Si Si O O O O O O Si Si O O O O Si O Si O O O Hf Hf O Hf Hf O Hf Hf O O O O O O O O O Hf Hf Hf O O O O O O O Hf Hf Hf Hf O O O O Hf O O O Hf O O Hf O O O O O Hf O O O O O Hf O O O O Hf O Hf Hf Hf Hf O O O O O Hf O O La O O La O La O O La O Ga Ga O La O O La O", "tags": "11111001000011011001110101010110000100111000010100101100000111001011101122211121121121111122211112121112121211111212221211212212111211111211122111111111111111111111", "positions_angstrom": [[7.392, 6.804, 10.119], [5.795, 4.462, 13.288], [0.243, 4.195, 10.534], [5.722, 10.119, 12.186], [7.291, 0.153, 10.164], [4.228, 0.771, 6.245], [3.615, 0.023, 8.6], [10.441, 6.981, 10.288], [8.544, 1.323, 6.361], [1.654, 8.799, 6.865], [7.317, 7.693, 6.342], [6.32, 3.353, 6.397], [7.873, 4.056, 11.109], [6.865, 3.01, 10.414], [10.498, 6.438, 8.786], [7.144, 5.542, 11.106], [9.187, 4.169, 10.097], [3.289, 8.769, 6.696], [4.272, 9.977, 7.215], [6.54, 8.12, 10.589], [1.553, 9.93, 15.036], [2.966, 5.853, 16.237], [1.027, 1.058, 6.076], [5.604, 3.105, 9.378], [3.034, 5.487, 8.262], [4.388, 2.259, 9.963], [7.544, 6.204, 6.985], [0.598, 5.504, 16.717], [8.376, 9.32, 8.225], [5.209, 0.293, 13.57], [8.401, 8.576, 13.766], [3.107, 3.1, 7.371], [0.102, 6.146, 7.207], [7.594, 2.522, 5.812], [7.888, 10.376, 5.945], [1.632, 0.224, 17.701], [9.104, 5.886, 6.678], [1.35, 9.315, 8.407], [0.524, 9.905, 10.973], [9.803, 0.037, 10.14], [0.562, 5.721, 11.111], [2.081, 4.222, 7.906], [1.308, 1.248, 7.682], [0.946, 4.78, 6.899], [2.177, 1.953, 5.298], [10.31, 4.649, 14.443], [8.712, 1.345, 8.005], [6.924, 9.536, 11.289], [7.343, 9.203, 6.945], [6.665, 4.953, 6.405], [6.23, 1.333, 14.38], [1.139, 9.95, 5.818], [8.177, 9.281, 12.324], [3.888, 5.502, 9.7], [8.544, 0.18, 9.129], [5.803, 9.532, 7.337], [6.145, 2.661, 7.876], [0.892, 7.412, 6.557], [7.179, 6.339, 8.564], [8.357, 3.628, 12.563], [1.254, 3.728, 9.299], [0.974, 9.045, 13.798], [2.012, 0.276, 8.793], [4.918, 3.121, 5.56], [0.479, 3.168, 11.776], [10.025, 1.533, 5.716], [1.737, 0.414, 10.385], [1.819, 6.42, 17.237], [5.217, 4.68, 9.258], [3.613, 2.255, 6.071], [4.074, 6.923, 10.406], [4.11, 1.461, 13.165], [2.0, 9.665, 22.853], [9.006, 7.994, 23.983], [0.267, 5.557, 22.375], [3.828, 6.184, 20.478], [9.082, 2.615, 21.799], [0.053, 9.392, 18.073], [9.016, 4.568, 22.88], [1.592, 4.263, 15.182], [5.054, 5.681, 16.656], [7.257, 6.749, 24.111], [3.129, 4.199, 13.789], [7.339, 1.158, 21.579], [5.505, 1.601, 23.557], [6.736, 1.576, 17.13], [7.013, 8.621, 19.927], [1.608, 8.018, 17.173], [5.054, 7.273, 17.924], [0.178, 6.494, 20.462], [3.748, 0.266, 23.39], [7.249, 0.265, 23.402], [5.504, 8.002, 23.977], [3.815, 8.771, 20.084], [9.428, 9.536, 19.77], [4.633, 9.627, 14.492], [4.351, 0.432, 18.406], [3.759, 9.188, 24.693], [5.863, 2.35, 19.633], [9.007, 1.598, 23.573], [2.805, 0.248, 19.637], [8.849, 7.628, 20.045], [5.006, 2.278, 17.67], [3.767, 5.56, 22.373], [6.91, 5.395, 15.869], [2.006, 1.602, 23.555], [7.286, 6.004, 20.258], [1.996, 7.095, 22.176], [4.814, 3.096, 14.236], [3.773, 3.591, 21.41], [8.805, 2.564, 19.662], [3.691, 0.982, 21.461], [1.986, 2.653, 21.773], [5.517, 4.574, 22.87], [3.704, 1.308, 16.076], [0.246, 0.264, 23.4], [5.497, 7.094, 22.171], [3.757, 6.747, 24.114], [4.626, 3.665, 16.114], [0.252, 9.184, 24.702], [0.662, 10.116, 12.562], [7.325, 4.093, 19.277], [7.246, 9.186, 24.702], [1.497, 3.065, 16.829], [2.016, 4.572, 22.872], [0.257, 6.743, 24.12], [7.248, 3.706, 21.36], [7.272, 5.558, 22.373], [0.287, 3.791, 21.196], [5.659, 4.375, 18.195], [1.405, 9.194, 19.7], [5.506, 9.666, 22.841], [7.965, 0.8, 15.614], [8.757, 4.727, 18.078], [1.766, 1.273, 15.899], [5.337, 7.523, 19.971], [5.492, 2.644, 21.749], [2.003, 7.997, 23.982], [9.981, 8.449, 14.193], [2.046, 5.923, 18.742], [0.214, 1.301, 21.656], [9.01, 7.09, 22.175], [9.0, 9.661, 22.856], [2.118, 7.373, 20.179], [9.169, 0.111, 17.197], [4.936, 6.686, 14.765], [3.764, 9.211, 16.422], [1.29, 2.421, 14.311], [9.201, 1.799, 14.589], [3.542, 6.443, 12.593], [8.894, 7.293, 10.503], [7.555, 0.439, 19.32], [9.443, 7.614, 18.078], [7.912, 7.027, 13.838], [2.795, 2.484, 11.503], [7.702, 9.456, 14.924], [9.899, 3.104, 13.436], [6.485, 5.927, 14.103], [1.968, 7.847, 13.473], [0.368, 3.81, 18.761], [0.732, 8.318, 10.736], [2.019, 2.116, 19.754], [9.009, 6.184, 16.132], [3.213, 4.668, 10.962]]}, "structure_after_r2SCAN": {"cell_angstrom": [10.5, 10.5, 30.0], "elements": "Si O Si O O O O Si Si Si O Si Si O O O O O Si O O O Si Si O O Si O O Si Si O Si O O O O O Si O O Si O O O O O Si Si O O O O Si Si O O O O O O Si Si O O O O Si O Si O O O Hf Hf O Hf Hf O Hf Hf O O O O O O O O O Hf Hf Hf O O O O O O O Hf Hf Hf Hf O O O O Hf O O O Hf O O Hf O O O O O Hf O O O O O Hf O O O O Hf O Hf Hf Hf Hf O O O O O Hf O O La O O La O La O O La O Ga Ga O La O O La O", "tags": "11111001000011011001110101010110000100111000010100101100000111001011101122211121121121111122211112121112121211111212221211212212111211111211122111111111111111111111", "positions_angstrom": [[7.399, 6.869, 10.09], [5.829, 4.387, 13.07], [0.19, 4.227, 10.468], [5.711, 10.103, 12.175], [7.27, 0.22, 10.128], [4.228, 0.771, 6.245], [3.615, 0.023, 8.6], [10.442, 7.007, 10.279], [8.544, 1.323, 6.361], [1.654, 8.799, 6.865], [7.317, 7.693, 6.342], [6.32, 3.353, 6.397], [7.843, 4.128, 11.061], [6.862, 3.044, 10.403], [10.498, 6.438, 8.786], [7.126, 5.623, 11.094], [9.137, 4.229, 10.022], [3.289, 8.769, 6.696], [4.272, 9.977, 7.215], [6.562, 8.188, 10.551], [1.509, 9.964, 15.059], [3.085, 5.998, 16.119], [1.027, 1.058, 6.076], [5.6, 3.111, 9.368], [3.034, 5.487, 8.262], [4.38, 2.277, 9.958], [7.544, 6.204, 6.985], [0.692, 5.712, 16.494], [8.376, 9.32, 8.225], [5.207, 0.329, 13.535], [8.418, 8.674, 13.679], [3.107, 3.1, 7.371], [0.102, 6.146, 7.207], [7.594, 2.522, 5.812], [7.888, 10.376, 5.945], [1.737, 0.355, 17.559], [9.104, 5.886, 6.678], [1.35, 9.315, 8.407], [0.526, 9.924, 10.971], [9.798, 0.038, 10.139], [0.52, 5.726, 11.101], [2.081, 4.222, 7.906], [1.308, 1.248, 7.682], [0.946, 4.78, 6.899], [2.177, 1.953, 5.298], [10.359, 4.77, 14.288], [8.712, 1.345, 8.005], [6.928, 9.604, 11.255], [7.343, 9.203, 6.945], [6.665, 4.953, 6.405], [6.263, 1.396, 14.252], [1.139, 9.95, 5.818], [8.22, 9.415, 12.257], [3.922, 5.529, 9.654], [8.544, 0.18, 9.129], [5.803, 9.532, 7.337], [6.145, 2.661, 7.876], [0.892, 7.412, 6.557], [7.179, 6.339, 8.564], [8.36, 3.788, 12.527], [1.238, 3.738, 9.28], [0.983, 9.082, 13.795], [2.012, 0.276, 8.793], [4.918, 3.121, 5.56], [0.41, 3.164, 11.677], [10.025, 1.533, 5.716], [1.731, 0.432, 10.378], [1.945, 6.449, 17.178], [5.231, 4.684, 9.22], [3.613, 2.255, 6.071], [4.147, 6.963, 10.311], [4.089, 1.458, 13.093], [1.992, 9.921, 22.611], [8.998, 8.25, 23.741], [0.258, 5.813, 22.133], [3.825, 6.448, 20.239], [9.074, 2.872, 21.576], [0.08, 9.613, 17.979], [9.007, 4.824, 22.638], [1.64, 4.393, 15.015], [5.184, 5.84, 16.347], [7.248, 7.005, 23.869], [3.166, 4.281, 13.654], [7.329, 1.42, 21.355], [5.496, 1.858, 23.315], [6.772, 1.763, 16.966], [6.993, 8.852, 19.692], [1.833, 8.045, 17.481], [5.2, 7.449, 17.631], [0.164, 6.747, 20.21], [3.739, 0.522, 23.148], [7.24, 0.522, 23.16], [5.495, 8.258, 23.734], [3.823, 8.958, 19.609], [9.411, 9.734, 19.608], [4.682, 9.714, 14.545], [4.411, 0.675, 18.26], [3.75, 9.444, 24.451], [5.868, 2.607, 19.437], [8.998, 1.854, 23.331], [2.813, 0.462, 19.462], [8.832, 7.834, 19.808], [5.04, 2.499, 17.494], [3.758, 5.816, 22.131], [7.035, 5.415, 15.584], [1.997, 1.858, 23.313], [7.267, 6.246, 20.014], [1.987, 7.351, 21.934], [4.827, 3.129, 14.098], [3.765, 3.84, 21.184], [8.797, 2.785, 19.452], [3.708, 1.22, 21.233], [1.976, 2.914, 21.546], [5.508, 4.83, 22.628], [3.744, 1.512, 15.919], [0.237, 0.52, 23.158], [5.489, 7.35, 21.929], [3.748, 7.003, 23.872], [4.697, 3.835, 15.923], [0.244, 9.44, 24.46], [0.671, 10.147, 12.559], [7.345, 4.32, 19.059], [7.238, 9.443, 24.46], [1.512, 3.181, 16.637], [2.007, 4.828, 22.63], [0.248, 6.999, 23.878], [7.25, 3.964, 21.14], [7.263, 5.814, 22.131], [0.275, 4.037, 20.975], [5.712, 4.603, 17.967], [1.38, 9.48, 19.674], [5.497, 9.923, 22.599], [7.994, 0.937, 15.494], [8.78, 4.984, 17.893], [1.82, 1.393, 15.722], [5.357, 7.709, 19.684], [5.488, 2.901, 21.523], [1.994, 8.253, 23.74], [9.984, 8.481, 14.158], [2.047, 5.811, 18.644], [0.201, 1.556, 21.422], [9.001, 7.347, 21.933], [8.992, 9.917, 22.614], [2.094, 7.573, 19.857], [9.226, 0.344, 17.082], [5.076, 6.669, 14.433], [3.837, 9.394, 16.534], [1.35, 2.519, 14.143], [9.242, 1.942, 14.506], [3.561, 6.539, 12.498], [8.9, 7.349, 10.479], [7.54, 0.653, 19.128], [9.496, 7.867, 17.851], [7.925, 7.138, 13.658], [2.755, 2.558, 11.473], [7.763, 9.557, 14.864], [9.905, 3.213, 13.332], [6.63, 5.853, 13.778], [1.972, 7.885, 13.483], [0.35, 3.939, 18.537], [0.748, 8.335, 10.735], [2.013, 2.334, 19.551], [9.077, 6.356, 15.904], [3.209, 4.732, 10.904]]}, "run_times": ["melt and quench of 2 cells with the learned potential PET-MAD, 64 runs (164 atoms): 2,234 to 7,259 s each on 4 vCPUs (AMD EPYC, Intel Xeon).", "r²SCAN relaxation, 128 runs (164 atoms): 120 to 1,363 s each on 16 vCPUs (AMD EPYC, Intel Xeon).", "HSE06 single point, 4 runs (164 atoms): 431 to 812 s each on 16 vCPUs (AMD EPYC, Intel Xeon)."]}